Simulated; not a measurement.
{"film": "TiSi2", "face": "C49-TiSi₂(021)", "precursor": "Ti(N(CH3)2)2Cl2", "co_reactants": ["SiH4"], "about": "A calculated cycle of thermal atomic layer deposition (ALD), in growth on one face of the film itself, so it says nothing of nucleation on another material. Its values are calculated, and use a measurement only where they say so. The precursor and the process may never have been tried, and volatility wasn't calculated. * marks an adsorbed species, (g) a gas and (s) a solid. Formulas show which atoms are joined, and no multiple bonds.", "caveat": "In rev-vdW-DF2's tests of this slab with Cl, CO and an adatom, a finer k-mesh than the energies' moved an energy of adsorption by up to 0.010 eV (0.7%), a wider cell (where the site was the same) by 0.01 eV (0.8%), and more held layers by 0.04 eV (3.3%), where the percentages are of those energies' mean size. By rev-vdW-DF2's static energies this ending would take up more Si even at the film's Si-poor limit, so a lone fragment here binds to a face that would probably be partly covered. The solid TiSi2 of a cycle's reactions is the usual form, against which this one's static energy is -0.015 eV an atom in rev-vdW-DF2. The film is taken to be this form of the crystal, though it may grow in another, or be amorphous.", "series": ["Thermal ALD on C49-TiSi₂(021) with SiH4, in which the metal's precursor changes", "Thermal ALD on C49-TiSi₂(021) from Ti(N(CH3)2)2Cl2, in which the co-reactant changes", "Thermal ALD from Ti(N(CH3)2)2Cl2 and SiH4, in which the film or its face changes"], "conditions": "Ti(N(CH3)2)2Cl2 at 10 Pa for 2 s, then SiH4 at 100 Pa for 10 s, each followed by 5 s in vacuum.", "method": {"slab": "The slab was cut from the crystal at rev-vdW-DF2's lattice (a = 3.537, b = 13.585, c = 3.572 Å), and is 8.6 Å thick, with its lowest 56% of atoms held and Si outermost. In rev-vdW-DF2 it had the lowest surface energy, by only 0.1%, of 34 endings of 9 low-index faces that aren't polar, each in its smallest cell, at chemical potentials midway between those of the film's equilibria with its two neighbouring solids.", "dft": "Plane-wave PAW DFT in our DFT code. Each adsorbed fragment and each step was calculated alone on a slab about 11 to 14 Å wide. Learned potentials proposed poses and paths, and rev-vdW-DF2 gave the structures and the adsorbates' harmonic vibrations. r²SCAN+rVV10, optB88-vdW and RPBE are single points on those. optB88-vdW is close kin to rev-vdW-DF2, so their agreement shows little. RPBE has no dispersion, and can leave a molecule unbound on those structures, which acts as a false barrier to its landing, so its kinetics means little for bulky precursors.", "network": "The steps were listed by rule: the loss of each ligand, the scissions of small fragments, chosen transfers of H and of ligands, and the ways to volatile products. A step outside that list may be faster. A metal complex or silane that any of our cycles doses is taken only in the pose in which it lands, even where a step makes it on the face. Some have a form that is lower by 0.2 to about 2 eV, so such a step can be far too slow. A larger ligand breaks down only by the one or two routes that a rough search with the learned potential PET-MAD found easiest, and takes H in one order. That choice matters: for one Ru precursor, adding other cycles' carbon fragments cut the growth 7 to 600 times, and the precursor's own deposition thousands of times.", "rates": "Harmonic transition-state theory, on the adsorbates' own modes less a saddle's lowest, with those under 50 cm⁻¹ raised to that, and ideal gases with their full entropy. There's no tunnelling, and equivalent paths count once. Diffusion and a molecule's landing in its adsorbed state are assumed to have no barrier. An atom joins or leaves a solid, with no barrier, as a bare adatom. On a flat face a lone one usually lies well above the solid, so the last ligand may leave more easily at a real step or island. A metal atom can also do so with one of the face's O, as at a kink, and in a further run with one halogen. Either can give etching, which may or may not be real. Where DFT's layers of a compound film's own elements, or of Al or Zn, gather into islands, atoms also pass straight between those and the solids, which can speed etching as well as growth, though a step's values are a lone adatom's. Other atoms first have to leave theirs.", "simulation": "Our own mean-field rate equations, with 15 sites a nm² and nothing fitted to measurements, ran from the clean face for up to 100 cycles. Residues can go on building up for thousands, so even a growth that isn't marked as still changing may later fall, or stop. By-products never return, one with a metal, Si or B but no C or H leaves no faster than its vapour pressure in that functional allows (where it isn't also a reactant, and the calculated solids and 100 Pa of O2 can make it up; RPBE's is often many powers of ten above the others', and can give false etching), and the face keeps its structure. In a cycle, residues stay on top and block the face, and a solid that their chemical potentials favour is only noted. The precursor was also run by itself, on the steps that all its cycles on this face share, and once more with its metal's carbides, nitrides, oxides and phosphides free to grow and one atomic layer of the film within reach. Any carbon of its own can also become graphite, with no barrier, in a third such run, and in no other. In those three its own O, and its N except on a nitride, are crowded as its other fragments are. No other solid has a surface of its own, so the model can miss the growth of an oxide that ends a real window. The cycles ended sooner only where they repeated exactly, or were very slow to integrate. Any others are marked as still changing if their deposit varied by over 5% plus 0.005 atoms a nm² in the last 30, unless they swing. A swing's mean can depend on the time steps. The metal and each calculated compound of the film's two elements can grow, with no barrier to nucleation or to mixing, though a bare metal atom reaches a compound only through its pure solid, and one atomic layer of the earlier film can react in each cycle, or in the whole of a reactant's run by itself. Many windows rest on that depth. Si or B that nothing takes up stays adsorbed, so its dose limits itself by assumption. Bare foreign adatoms that are under 1e-20 a site name no solid, unless the face also holds islands of them, or bare carbon chains.", "crowding": "A fragment's binding weakens as in DFT's layers of it, or of one with the same two or more atoms other than H, and steeply beyond the densest, which a small cell can make too sharp for a large ligand. Any other, and NH3, is raised by the layer's spreading pressure times its van der Waals footprint, and if it's volatile by at most its binding. Any attraction in DFT's layers is left out, unless single atoms gather into islands. A gas with a calculated vapour pressure counts as volatile above 1e-4 Pa, a sharp switch that can itself start or stop the growth. Only this cycle's own layers lend their curves, so another cycle on this face may crowd the same fragment differently. A molecule that may lie on top of the layer takes almost no room, so one that evaporates slowly can pile up past a layer. A metal complex's saddle is raised as its reactants are, and any other by the mean of its two sides. There are no hydrogen bonds between unlike species, so NH3 and H2O are hindered too much. In 5678 of our rev-vdW-DF2 calculations of a fragment or a saddle in a layer of another, made after this rule was chosen, the mean rise was 0.52 eV, and 0.80 eV by this rule, whose mean error was 0.50 eV (77% of the rises' mean size). 40% of those layers were of O, CO, Cl or F, and 75% on pure metals. A full layer can jam, since a step's products need their whole size in it, which can give a false lack of growth. Growth can be very sensitive to those sizes: making one residue 7% smaller cut one cycle's a hundredfold, and giving fragments that differ only in H their own sizes, in place of one, moved some onsets by over 200 K, in several functionals alike. The model also assumes that H crowds only H, that bare metal atoms crowd only each other, that a co-reactant's own O, N, halogen, Si, B, Al or Zn species crowd only each other (but for O beside a halide or oxide precursor), and that all the rest crowd each other. In DFT's layers those groups do crowd each other. The assumption stands in for a real layer's defects and for reactions on top of it, so the groups' amounts can add up to more than a real face holds. One further run has a single group. Where a layer was calculated in two cells, and its lone fragment binds more strongly in the wider one than in the narrower, that gain is left out, as is any smaller repulsion."}, "checks_against_measurements": ["This model missed our pass mark against published processes (70% of each outcome right, and temperatures within 50 K, better than guessing their median and 75% in order). So did an earlier version, whose cases guided its changes. It ran at its own doses, on flat faces, and is fitted to no case, but wasn't built blind to any. Growth counted, self-limited or not, at any temperature that the paper tried, unless one foreign solid stayed favoured. The figures are rev-vdW-DF2's. Its new cases are too few for a pass. Of 6 processes that grew the metal, it grew it in 3, but all of those are just old cases with one more dose. In 6 that grew an oxide or a nitride, it grew no metal, but nothing else either. For 7 precursors, its temperatures of decomposition were a mean 219 K from the published ones (42% of the absolute temperature; +162 K with its sign), or 120 K (23%; +40 K) if their carbon can become graphite, against 85 K for guessing their median. Many of the published ones are only upper bounds, and one is disputed. On the old cases, which are no test of the changes, it grew the metal in 19 of the 24 that did (RPBE in 4, and rev-vdW-DF2 in 2 if every adsorbate crowds every other), and wrongly in 3 of the 11 that didn't. It was off by 78 K (16%; +58 K) in 18 lowest reported temperatures of growth, against 47 K for guessing, and by 267 K (50%; +255 K) in 8 of decomposition, or 126 K (24%; +37 K) with graphite, against 86 K. Temperatures outside 50 to 650 °C count as those ends, and without graphite 9 of the 15 precursors didn't decompose below 650 °C. Most of the processes that grew the metal burn the ligands of Ru, Rh or Ir, and none confirms the model's growth from a chloride, or of a silicide or an aluminide.", "The model also missed our pass mark on published processes for Co, Cu, Ni, Pt, W and four nitrides, with no silicide or aluminide among them. They were listed beforehand, but the model was then changed after runs on closely related cycles, and a few weren't calculated. In rev-vdW-DF2 it grew the metal in 13 of 15 that did (7 if every adsorbate crowds every other, and 4 in RPBE), though two of those were only a Cu precursor's own decomposition. The count stayed at 13 until more of nitrogen's steps were added, which made it 14, but that came after these results had been seen, so the gain is no test. It grew the metal in just 2 of 12 more that had been set aside as poorer tests. It grew a conducting nitride in 2 of 10 that did, and only from 450 °C. Of 28 that gave an oxide, another nitride or nothing, it wrongly grew the conductor in 11 (4 with that crowding), and nothing in 14. With O₂ or O₃ as the only co-reactant, all 12 processes of Co, Cu, Ni and W really gave oxides, but it gave the metal in 7. It was off by a mean 122 K (23% of the absolute temperature; +89 K with its sign) in 11 lowest reported temperatures of growth, most of all on the nitrides, against 79 K for guessing their median. In 11 temperatures of decomposition, many only bounds and none on Cu or Ni, it was off by 264 K (51%; +264 K), or 135 K (26%; +84 K) with graphite, against 66 K. Those figures count as 650 °C the 2 that didn't grow below that, and the 7 that didn't decompose (1 with graphite).", "Against the tabulated enthalpies of 26 whole reactions of 12 precursors (halides, carbonyls and RuO₄), for each molecule of precursor, the mean absolute error was 1.57 eV (47% of the mean size) in rev-vdW-DF2, 1.59 (47%) in r²SCAN+rVV10, 1.94 (57%) in optB88-vdW and 1.76 (52%) in RPBE. Every one was too far uphill in every method, so the methods' spread doesn't show this error. VASP repeated three of them in all but RPBE, and was a further 0.05 to 0.36 eV uphill (2% to 13% of the error). In rev-vdW-DF2, 93 differences between them of over 0.3 eV (5.1 on average) were 15% off, and 95% had the right sign. So rev-vdW-DF2 missed our pass mark (0.5 eV and 15%). For 3 that burn two precursors' ligands, the mean absolute error was 5.53 eV (8.9% of the mean size) in rev-vdW-DF2, 4.46 (7.1%) in r²SCAN+rVV10, 5.67 (9.1%) in optB88-vdW and 4.88 (7.8%) in RPBE. So rev-vdW-DF2 missed our pass mark (the same).", "Against 15 barriers of small molecules on Ru, Rh, Ir and NiAl, derived from measurements (three are those of functionals that match molecular beams, one of them RPBE), the mean absolute error was 0.41 eV (46% of the mean size) in rev-vdW-DF2, 0.50 (55%) in r²SCAN+rVV10, 0.35 (39%) in optB88-vdW and 0.16 (18%) in RPBE. On average rev-vdW-DF2 put the 7 from the gas 0.56 eV (77%) too low, the 5 splittings on the surface 0.29 eV (31%) too low and the 3 recombinations 0.28 eV (22%) too high. In rev-vdW-DF2, 29 differences between them of over 0.2 eV (0.87 on average) were 58% off, and 86% had the right sign. So rev-vdW-DF2 missed our pass mark (0.2 eV and 25%, with differences under 50% off and 85% right in sign). RPBE met it. Trends between faces are barely tested. No measured case had a halogen, a precursor or a large ligand, or was on Mo or a silicide.", "Against 9 binding energies of H, O and small molecules on Ru, Rh and Ir, derived from measurements, the mean absolute error was 0.33 eV (29% of the mean size) in rev-vdW-DF2, 0.49 (43%) in r²SCAN+rVV10, 0.33 (29%) in optB88-vdW and 0.29 (25%) in RPBE. In rev-vdW-DF2, all of them were too strong. RPBE's error is mostly that of NH₃ and two alkanes, which it binds too weakly or not at all. In rev-vdW-DF2, 7 differences between them of over 0.2 eV (0.61 on average) were 25% off, and 100% had the right sign. So rev-vdW-DF2 missed our pass mark (0.2 eV and 25%, with differences under 50% off and 85% right in sign). Trends between faces are barely tested. No measured case had a halogen, a precursor or a large ligand, or was on Mo or a compound."], "this_network": {"fragments": 76, "steps": {"with a saddle": 122, "with no saddle on their lowest proposed path": 3, "with an estimated top": 1, "dropped, since a fragment of theirs falls apart by itself": 1}, "layers": 18}, "how_steps_are_given": "Each functional's list is the reaction energy and the barrier (electronic, in eV), and log10 of the rate constant per second at 200, 300 and 400 °C. All are for the bare face, and count from reactants that lie apart, so crowding changes them. A rate is the constant times each reactant's coverage, and a landing's is for one site at its dose's pressure. The bonds and the prefactor are rev-vdW-DF2's, and the prefactor goes with the electronic barrier at 300 °C. The lists of fastest steps rank only scissions, chosen transfers and desorption, and not additions or most other reverse steps, which may be faster.", "cycle": {"simulation": "rev-vdW-DF2's at 400 °C", "outcome": "self-limited growth, with solid Si3N4 favoured; the precursor by itself deposits more if its residues can form TiC", "its last cycle's balance for each Ti atom, to two figures, without traces but with side reactions, which an endless supply of gas can make huge": "Ti(N(CH3)2)2Cl2(g) + 3 SiH4(g) → TiSi2(s) + 2 CH3NCH2(g) + 0.99 SiCl2(g) + 7 H2(g)", "route": "One closed route along that cycle's net flows, for one unit of TiSi2. Others run beside it, so its net reaction needn't be the balance.", "net": {"reaction": "Ti(N(CH3)2)2Cl2(g) + 3 SiH4(g) → TiSi2(s) + 2 CH3NCH2(g) + SiCl2(g) + 7 H2(g)", "electronic energy, and free energy at 200, 300 and 400 °C with each gas at 1 bar, in eV": {"rev-vdW-DF2": [3.89, -0.14, -0.86, -1.6], "r²SCAN+rVV10": [4.72, 0.68, -0.04, -0.77], "optB88-vdW": [4.42, 0.38, -0.34, -1.08], "RPBE": [3.95, -0.09, -0.81, -1.54]}, "agreement": "The functionals agree on the sign at 300 °C, where they differ by up to 0.82 eV, or 160% of its mean size.", "by_other_methods": {"about": "Enthalpy at 298 K, partly from measurement. The gases and the solid's free atoms are in each method, in Gaussians, with rev-vdW-DF2's vibrations. The atoms condense by their elements' measured enthalpies of sublimation (CRC Handbook, 2000), and a compound forms from its elements in rev-vdW-DF2. It has no spin–orbit coupling, whose lowering of a heavy atom would put deposition further downhill. No rate or simulation uses it. Against the tabulated enthalpies of 12 reductions of gaseous halides and oxides by H₂, the mean absolute error was 0.46 eV (20% of the mean size) in ωB97M-V, 0.55 (23%) in ωB97M(2) and 0.35 (15%) in CCSD(T). So ωB97M-V missed our pass mark (0.5 eV and 15%). On the 26 reactions by which the slabs' methods were checked, the mean absolute error was 0.72 eV (21% of the mean size) in ωB97M-V, 0.85 (25%) in ωB97M(2) and 0.32 (9.4%) in CCSD(T). On the 3 that burn ligands, the mean absolute error was 1.68 eV (2.7% of the mean size) in ωB97M-V, 1.68 (2.7%) in ωB97M(2) and 0.32 (2.1%) in CCSD(T) (on the 1 that gave a value). No scored case had Rh or Ir.", "enthalpy_at_25_°C_eV": {"CCSD(T)": 3.34, "ωB97M-V": 2.87, "ωB97M(2)": 3.4}}}, "doses": [{"dose": "Ti(N(CH3)2)2Cl2", "sum": "Ti(N(CH3)2)2Cl2(g) + 3 Si* → TiSi2(s) + 2 CH3NCH2(g) + SiCl2(g) + H2(g)", "steps": [{"step": "Ti(N(CH3)2)2Cl2(g) → Ti(N(CH3)2)2Cl2*", "rev-vdW-DF2": [-1.69, 0.0, 3.7, 3.7, 3.7], "r²SCAN+rVV10": [-1.89, 0.0, 3.7, 3.7, 3.7], "optB88-vdW": [-1.66, 0.0, 3.7, 3.7, 3.7], "RPBE": [0.32, 0.32, -8.6, -7.8, -7.1]}, {"step": "Ti(N(CH3)2)2Cl2* → Ti(N(CH3)2)2Cl* + Cl*", "note": "Its lowest proposed path had no saddle. Any further barrier is the height of a pose on that path over the lowest one.", "rev-vdW-DF2": [-0.4, 10.8, 11.0, 11.2], "r²SCAN+rVV10": [-0.47, 0.03, 11.9, 11.9, 12.0], "optB88-vdW": [-0.37, 10.8, 11.0, 11.2], "RPBE": [-0.34, 0.27, 9.3, 9.8, 10.2], "log10_prefactor": 12.2}, {"step": "Ti(N(CH3)2)2Cl* → Ti(N(CH3)2)Cl* + N(CH3)2*", "rev-vdW-DF2": [-0.55, 0.1, 12.1, 12.3, 12.4], "r²SCAN+rVV10": [-0.56, 0.1, 12.0, 12.2, 12.3], "optB88-vdW": [-0.48, 0.1, 12.0, 12.2, 12.3], "RPBE": [-0.43, 0.02, 12.8, 12.9, 12.9], "bonds_at_the_saddle": "Ti–N 2.88 Å", "log10_prefactor": 13.1}, {"step": "Ti(N(CH3)2)Cl* → TiCl* + N(CH3)2*", "rev-vdW-DF2": [-0.22, 0.29, 10.2, 10.7, 11.1], "r²SCAN+rVV10": [-0.21, 0.31, 9.9, 10.5, 10.9], "optB88-vdW": [-0.2, 0.27, 10.4, 10.9, 11.2], "RPBE": [-0.23, 0.0, 13.0, 13.1, 13.1], "bonds_at_the_saddle": "Ti–N 3.05 Å", "log10_prefactor": 13.3}, {"step": "N(CH3)2* → CH3NCH2* + H*", "times": "2", "rev-vdW-DF2": [0.35, 1.37, -0.1, 2.2, 3.8], "r²SCAN+rVV10": [0.28, 1.45, -0.9, 1.5, 3.2], "optB88-vdW": [0.37, 1.43, -0.6, 1.8, 3.4], "RPBE": [0.43, 1.5, -1.4, 1.1, 2.9], "bonds_at_the_saddle": "C–H 1.55 Å", "log10_prefactor": 14.3}, {"step": "CH3NCH2* → CH3NCH2(g)", "times": "2", "rev-vdW-DF2": [1.69, 1.69, 0.9, 3.8, 5.9], "r²SCAN+rVV10": [1.88, 1.88, -1.1, 2.2, 4.5], "optB88-vdW": [1.67, 1.67, 1.1, 4.0, 6.1], "RPBE": [0.7, 0.7, 11.4, 12.5, 13.1], "log10_prefactor": 18.7}, {"step": "TiCl* → Ti* + Cl*", "rev-vdW-DF2": [0.67, 1.21, -0.9, 1.4, 2.9], "r²SCAN+rVV10": [0.66, 1.35, -2.4, 0.1, 1.9], "optB88-vdW": [0.74, 1.2, -0.8, 1.4, 3.0], "RPBE": [0.89, 1.53, -4.3, -1.5, 0.5], "bonds_at_the_saddle": "Ti–Cl 2.95 Å", "log10_prefactor": 12.0}, {"step": "Cl* + Si* → SiCl*", "rev-vdW-DF2": [0.18, 0.89, 3.2, 4.9, 6.0], "r²SCAN+rVV10": [0.22, 1.03, 1.7, 3.6, 4.9], "optB88-vdW": [0.23, 0.97, 2.3, 4.1, 5.4], "RPBE": [-0.05, 0.72, 5.0, 6.3, 7.2], "bonds_at_the_saddle": "Si–Cl 2.57 Å", "log10_prefactor": 12.7}, {"step": "SiCl* + Cl* → SiCl2*", "rev-vdW-DF2": [0.72, 1.12, 0.7, 2.8, 4.3], "r²SCAN+rVV10": [0.73, 1.32, -1.5, 1.0, 2.7], "optB88-vdW": [0.6, 1.06, 1.4, 3.3, 4.7], "RPBE": [0.56, 1.22, -0.4, 1.9, 3.5], "bonds_at_the_saddle": "Si–Cl 2.38 Å", "log10_prefactor": 12.6}, {"step": "SiCl2* → SiCl2(g)", "rev-vdW-DF2": [2.13, 2.13, -4.8, -1.1, 1.5], "r²SCAN+rVV10": [2.53, 2.53, -9.1, -4.6, -1.5], "optB88-vdW": [2.08, 2.08, -4.3, -0.7, 1.9], "RPBE": [1.49, 1.49, 2.0, 4.5, 6.3], "log10_prefactor": 17.6}, {"step": "2 H* → H2*", "note": "Its top is the highest of several saddles.", "rev-vdW-DF2": [0.77, 0.95, 3.6, 5.5, 6.8], "r²SCAN+rVV10": [0.99, 1.16, 1.5, 3.7, 5.3], "optB88-vdW": [0.72, 0.92, 4.0, 5.9, 7.1], "RPBE": [0.57, 0.84, 4.9, 6.5, 7.7], "bonds_at_the_saddle": "H–H 0.77 Å", "log10_prefactor": 13.9}, {"step": "H2* → H2(g)", "rev-vdW-DF2": [0.05, 0.05, 11.1, 11.0, 11.0], "r²SCAN+rVV10": [0.04, 0.04, 11.2, 11.1, 11.0], "optB88-vdW": [0.06, 0.06, 11.0, 10.9, 10.9], "RPBE": [-0.01, 0.0, 11.7, 11.5, 11.4], "log10_prefactor": 11.5}, {"step": "Ti* → Ti(s)", "reaction_energy_eV": {"rev-vdW-DF2": 0.47, "r²SCAN+rVV10": 0.6, "optB88-vdW": 0.43, "RPBE": 0.49}}, {"step": "1/2 Ti(s) + Si* → 1/2 TiSi2(s)", "times": "2", "reaction_energy_eV": {"rev-vdW-DF2": -0.81, "r²SCAN+rVV10": -0.82, "optB88-vdW": -0.71, "RPBE": -0.78}}]}, {"dose": "SiH4", "sum": "3 SiH4(g) → 6 H2(g) + 3 Si*", "steps": [{"step": "SiH4(g) → SiH4*", "times": "3", "rev-vdW-DF2": [-0.22, 0.0, 5.0, 4.8, 4.7], "r²SCAN+rVV10": [-0.21, 0.0, 4.9, 4.8, 4.7], "optB88-vdW": [-0.21, 0.0, 4.9, 4.7, 4.6], "RPBE": [0.32, 0.32, -0.7, 0.1, 0.7]}, {"step": "SiH4* → SiH3* + H*", "times": "3", "rev-vdW-DF2": [-1.15, 0.08, 12.1, 12.1, 12.1], "r²SCAN+rVV10": [-1.35, 0.06, 12.3, 12.3, 12.3], "optB88-vdW": [-1.08, 0.15, 11.4, 11.5, 11.6], "RPBE": [-1.04, 11.5, 11.7, 11.8], "bonds_at_the_saddle": "Si–H 1.80 Å", "log10_prefactor": 12.8}, {"step": "SiH3* → SiH2* + H*", "times": "3", "rev-vdW-DF2": [-0.03, 0.55, 7.9, 8.8, 9.4], "r²SCAN+rVV10": [-0.17, 0.63, 7.0, 8.1, 8.9], "optB88-vdW": [0.05, 0.58, 7.6, 8.6, 9.2], "RPBE": [0.04, 0.59, 7.4, 8.4, 9.1], "bonds_at_the_saddle": "Si–H 2.31 Å", "log10_prefactor": 13.6}, {"step": "SiH2* → SiH* + H*", "times": "3", "rev-vdW-DF2": [-0.49, 0.2, 11.7, 12.0, 12.3], "r²SCAN+rVV10": [-0.51, 0.33, 10.4, 10.9, 11.3], "optB88-vdW": [-0.42, 0.29, 10.8, 11.3, 11.6], "RPBE": [-0.53, 0.17, 12.0, 12.3, 12.5], "bonds_at_the_saddle": "Si–H 2.15 Å", "log10_prefactor": 13.8}, {"step": "SiH* → Si* + H*", "times": "3", "rev-vdW-DF2": [0.02, 0.42, 8.8, 9.5, 10.0], "r²SCAN+rVV10": [-0.03, 0.46, 8.4, 9.2, 9.7], "optB88-vdW": [-0.03, 0.39, 9.2, 9.8, 10.2], "RPBE": [0.08, 0.49, 8.1, 8.9, 9.5], "bonds_at_the_saddle": "Si–H 2.14 Å", "log10_prefactor": 13.2}, {"step": "2 H* → H2*", "times": "6", "values": "as above"}, {"step": "H2* → H2(g)", "times": "6", "values": "as above"}]}]}, "competing_reactions": {"fastest_steps_of_each_reactant_and_ligand": {"Ti(N(CH3)2)2Cl2*": [{"step": "Ti(N(CH3)2)2Cl2* → Ti(N(CH3)2)2Cl* + Cl*", "values": "as above"}, {"step": "Ti(N(CH3)2)2Cl2* → Ti(N(CH3)2)Cl2* + N(CH3)2*", "rev-vdW-DF2": [-0.36, 0.43, 8.3, 9.1, 9.7], "r²SCAN+rVV10": [-0.37, 0.46, 7.9, 8.8, 9.4], "optB88-vdW": [-0.39, 0.38, 8.8, 9.5, 10.0], "RPBE": [-0.53, 0.41, 8.5, 9.3, 9.8], "bonds_at_the_saddle": "Ti–N 3.33 Å", "log10_prefactor": 12.9}, {"step": "Ti(N(CH3)2)2Cl2* + Si* → Ti(N(CH3)2)2Cl* + SiCl*", "rev-vdW-DF2": [-0.22, 0.52, 6.4, 7.3, 8.0], "r²SCAN+rVV10": [-0.25, 0.61, 5.5, 6.6, 7.4], "optB88-vdW": [-0.14, 0.58, 5.8, 6.9, 7.6], "RPBE": [-0.39, 0.55, 6.2, 7.2, 7.9], "bonds_at_the_saddle": "Ti–Cl 2.37 Å, Cl–Si 2.78 Å", "log10_prefactor": 12.0}, {"step": "Ti(N(CH3)2)2Cl2* → Ti(N(CH3)2)2Cl2(g)", "rev-vdW-DF2": [1.69, 1.69, 4.0, 6.9, 8.9], "r²SCAN+rVV10": [1.89, 1.89, 1.8, 5.1, 7.4], "optB88-vdW": [1.66, 1.66, 4.2, 7.1, 9.1], "RPBE": [-0.32, 0.0, 13.0, 13.1, 13.1], "log10_prefactor": 21.7}], "SiH4*": [{"step": "SiH4* → SiH4(g)", "rev-vdW-DF2": [0.22, 0.22, 13.0, 13.1, 13.1], "r²SCAN+rVV10": [0.21, 0.21, 13.0, 13.1, 13.1], "optB88-vdW": [0.21, 0.21, 13.0, 13.1, 13.1], "RPBE": [-0.32, 0.0, 13.0, 13.1, 13.1], "log10_prefactor": 15.0}, {"step": "SiH4* → SiH3* + H*", "values": "as above"}, {"step": "SiH4* + Cl* → SiH3* + HCl*", "note": "Its top is the highest of several saddles.", "rev-vdW-DF2": [0.51, 0.98, 3.2, 4.9, 6.0], "r²SCAN+rVV10": [0.52, 1.01, 2.9, 4.6, 5.8], "optB88-vdW": [0.55, 1.08, 2.2, 4.0, 5.3], "RPBE": [0.27, 0.91, 4.0, 5.5, 6.5], "bonds_at_the_saddle": "Si–H 2.18 Å, H–Cl 1.64 Å", "log10_prefactor": 13.5}], "N(CH3)2*": [{"step": "N(CH3)2* → CH3NCH2* + H*", "values": "as above"}]}, "the_precursor_alone": {"about": "One dose and purge of the precursor on the clean face at 400 °C, in rev-vdW-DF2's simulation.", "gases_given_off_less_taken_up_per_nm2": {"H2(g)": 6.6, "CH3NCH2(g)": 6.5, "Ti(N(CH3)2)2Cl2(g)": -3.8, "TiCl4(g)": 1.6, "TiCl3(g)": 0.18}, "left_on_each_nm2": {"Si*": 3.5, "C*": 2.3, "N*": 1.1, "TiCl*": 0.43}, "one_of_its_routes": "1/2 TiSi2(s) + Ti(N(CH3)2)2Cl2(g) → TiSi(s) + 1/2 TiCl4(g) + 2 CH3NCH2(g) + H2(g)", "steps": [{"step": "Ti(N(CH3)2)2Cl2(g) → Ti(N(CH3)2)2Cl2*", "values": "as above"}, {"step": "Ti(N(CH3)2)2Cl2* → Ti(N(CH3)2)2Cl* + Cl*", "values": "as above"}, {"step": "Ti(N(CH3)2)2Cl* → Ti(N(CH3)2)Cl* + N(CH3)2*", "values": "as above"}, {"step": "Ti(N(CH3)2)Cl* → Ti(N(CH3)2)* + Cl*", "rev-vdW-DF2": [0.22, 0.81, 5.2, 6.7, 7.7], "r²SCAN+rVV10": [0.25, 0.78, 5.6, 7.0, 8.0], "optB88-vdW": [0.25, 0.8, 5.4, 6.8, 7.8], "RPBE": [-0.03, 0.37, 10.0, 10.6, 11.1], "bonds_at_the_saddle": "Ti–Cl 3.12 Å", "log10_prefactor": 13.9}, {"step": "Ti(N(CH3)2)* → Ti(CH3NCH2)* + H*", "rev-vdW-DF2": [0.18, 0.99, 3.2, 4.8, 5.9], "r²SCAN+rVV10": [0.11, 1.05, 2.6, 4.3, 5.5], "optB88-vdW": [0.24, 1.05, 2.6, 4.3, 5.5], "RPBE": [0.33, 1.19, 1.1, 3.1, 4.5], "bonds_at_the_saddle": "C–H 1.79 Å", "log10_prefactor": 13.5}, {"step": "Ti(CH3NCH2)* → Ti* + CH3NCH2*", "rev-vdW-DF2": [0.4, 1.19, -0.5, 1.7, 3.2], "r²SCAN+rVV10": [0.37, 1.26, -1.2, 1.1, 2.8], "optB88-vdW": [0.44, 1.19, -0.5, 1.7, 3.2], "RPBE": [0.78, 1.58, -4.7, -1.7, 0.3], "bonds_at_the_saddle": "Ti–N 2.53 Å", "log10_prefactor": 12.2}, {"step": "N(CH3)2* → CH3NCH2* + H*", "values": "as above"}, {"step": "CH3NCH2* → CH3NCH2(g)", "times": "2", "values": "as above"}, {"step": "Ti* + Cl* → TiCl*", "times": "1/2", "rev-vdW-DF2": [-0.67, 0.54, 7.0, 8.0, 8.7], "r²SCAN+rVV10": [-0.66, 0.69, 5.4, 6.7, 7.6], "optB88-vdW": [-0.74, 0.46, 7.9, 8.7, 9.3], "RPBE": [-0.89, 0.64, 5.9, 7.1, 7.9], "bonds_at_the_saddle": "Ti–Cl 2.95 Å", "log10_prefactor": 12.8}, {"step": "TiCl* + Cl* → TiCl2*", "times": "1/2", "rev-vdW-DF2": [0.32, 0.61, 6.3, 7.5, 8.2], "r²SCAN+rVV10": [0.4, 0.54, 7.1, 8.1, 8.8], "optB88-vdW": [0.3, 0.57, 6.8, 7.8, 8.6], "RPBE": [0.35, 0.37, 8.9, 9.6, 10.1], "bonds_at_the_saddle": "Ti–Cl 3.16 Å", "log10_prefactor": 12.8}, {"step": "TiCl2* + Cl* → TiCl3*", "times": "1/2", "rev-vdW-DF2": [0.18, 0.63, 5.9, 7.1, 7.9], "r²SCAN+rVV10": [0.18, 0.71, 5.0, 6.3, 7.3], "optB88-vdW": [0.02, 0.45, 7.8, 8.6, 9.2], "RPBE": [0.4, 0.49, 7.4, 8.3, 9.0], "bonds_at_the_saddle": "Ti–Cl 3.35 Å", "log10_prefactor": 12.6}, {"step": "TiCl3* + Cl* → TiCl4*", "times": "1/2", "rev-vdW-DF2": [1.39, 1.39, -0.5, 2.0, 3.7], "r²SCAN+rVV10": [1.55, 1.55, -1.8, 0.9, 2.8], "optB88-vdW": [1.29, 1.31, -0.1, 2.3, 4.0], "RPBE": [0.34, 0.88, 4.5, 6.1, 7.2], "bonds_at_the_saddle": "Ti–Cl 2.37 Å", "log10_prefactor": 14.3}, {"step": "TiCl4* → TiCl4(g)", "times": "1/2", "rev-vdW-DF2": [0.44, 0.44, 11.6, 12.2, 12.6], "r²SCAN+rVV10": [0.45, 0.45, 11.5, 12.1, 12.5], "optB88-vdW": [0.56, 0.56, 10.3, 11.2, 11.7], "RPBE": [-0.24, 0.0, 13.0, 13.1, 13.1], "log10_prefactor": 16.1}, {"step": "2 H* → H2*", "values": "as above"}, {"step": "H2* → H2(g)", "values": "as above"}, {"step": "Ti* → Ti(s)", "times": "1/2", "values": "as above"}, {"step": "TiSi2(s) → TiSi(s) + Si*", "reaction_energy_eV": {"rev-vdW-DF2": 0.1, "r²SCAN+rVV10": 0.0, "optB88-vdW": -0.03, "RPBE": 0.07}}, {"step": "1/2 Ti(s) + Si* → 1/2 TiSi2(s)", "values": "as above"}]}, "by_thermodynamics": {"about": "Each reactant's most favourable overall reaction by itself or with the film, whatever its rate, among the calculated solids and this network's gases, by rev-vdW-DF2's free energy at 300 °C.", "Ti(N(CH3)2)2Cl2": {"reaction": "11/6 TiSi2(s) + Ti(N(CH3)2)2Cl2(g) → 11/3 SiC(s) + 1/3 TiC(s) + 2 TiN(s) + 1/2 TiCl4(g) + 6 H2(g)", "electronic energy, and free energy at 200, 300 and 400 °C with each gas at 1 bar, in eV": {"rev-vdW-DF2": [-4.0, -7.86, -8.39, -8.93], "r²SCAN+rVV10": [-4.29, -8.15, -8.68, -9.22], "optB88-vdW": [-4.66, -8.53, -9.05, -9.59], "RPBE": [-1.67, -5.54, -6.07, -6.61]}, "agreement": "The functionals agree on the sign at 300 °C, where they differ by up to 2.98 eV, or 37% of its mean size."}, "SiH4": {"reaction": "SiH4(g) → Si(s) + 2 H2(g)", "electronic energy, and free energy at 200, 300 and 400 °C with each gas at 1 bar, in eV": {"rev-vdW-DF2": [-0.24, -0.74, -0.84, -0.94], "r²SCAN+rVV10": [-0.18, -0.69, -0.78, -0.88], "optB88-vdW": [-0.2, -0.7, -0.8, -0.9], "RPBE": [0.0, -0.51, -0.6, -0.7]}, "agreement": "The functionals agree on the sign at 300 °C, where they differ by up to 0.24 eV, or 32% of its mean size."}}, "decomposition_in_the_gas": {"method": "Single points in Gaussian bases in our DFT code, on PBE0-D3(BJ) structures, for the single steps that a search with the learned potential OrbMol-v2 found likeliest. Saddles have transition-state theory's rates, and bonds that break without one a ceiling, from rejoining at every collision. The rates are for 10 Pa of the vapour in 100 Pa of N2, and are forward ones alone, so less is lost where the products rejoin. Surfaces, chains and routes of several steps aren't counted, and can be far faster. Against 5 measured rates of silanes' and aluminium alkyls' eliminations at high pressure, the rates were off by a mean factor of 18.1 in ωB97M-V, 19.8 in PBE0-D3(BJ) and 86.0 in r²SCAN-D4. As free-energy barriers, in ωB97M-V, 8 differences between them of over 0.2 eV (0.68 on average) were 29% off, and 100% had the right sign. So ωB97M-V missed our pass mark (tenfold, with differences under 50% off and 85% right in sign). No transition metal's rate was checked, nor the slowing at low pressure. These rates aren't in the simulation.", "Ti(N(CH3)2)2Cl2": {"fastest_at_400_°C": "Ti(N(CH3)2)2Cl2 → Ti(CH3NCH2)Cl2 + HN(CH3)2", "log10 of the calculated channels' forward rate per second at 200, 300 and 400 °C": {"ωB97M-V": [-5.5, -2.4, -0.1], "PBE0-D3(BJ)": [-4.7, -1.2, 0.9], "r²SCAN-D4": [-6.1, -1.7, 0.5], "ωB97M(2)": [-5.4, -2.3, -0.1], "CCSD(T)": [-5.7, -2.2, 0.0]}}, "SiH4": {"fastest_at_400_°C": "SiH4 → SiH2 + H2", "doubts": ["This molecule is one of the check's. At 837 °C and high pressure, ωB97M-V's rate for single molecules is 7.4 times too slow."], "log10 of the calculated channels' forward rate per second at 200, 300 and 400 °C": {"ωB97M-V": [-13.9, -9.4, -6.3], "PBE0-D3(BJ)": [-14.8, -10.2, -6.9], "r²SCAN-D4": [-15.2, -10.5, -7.2], "ωB97M(2)": [-14.9, -10.2, -7.0], "CCSD(T)": [-14.4, -9.8, -6.7]}}}}, "simulated_growth": {"about": "Simulated every 25 °C. Growth is the metal's atoms a nm² in the last cycle, and counts from 0.15. It's unlimited, as in chemical vapour deposition, if it's over 30 or if a dose of the precursor by itself still deposits over a quarter as much after 200 to 1,900 s of it, on the shared steps, which lack any traps or routes that this cycle's add. That deposit may then still be changing, by tenfold or more. What one reactant deposits otherwise is named at about that share, and etching is a net loss of the metal. Such rates assume an endless supply of gas. Self-limited growth needn't be saturated, since the cycle may clear the residues that stop a reactant by itself. A window is where growth is self-limited, the metal's share of the deposit is within 9 at.% of the film's, the precursor doesn't go on depositing with its residues, and no foreign solid is named. One is named only if it's favoured at the end of every dose (in unlimited growth, of the precursor's), among the elements and the incomplete set of compounds, nearly all binary, that were calculated. The face also has to hold over one atom a nm² of each of its foreign elements, even if only in whole ligands, so a solid may be favoured within a window too. Of several, the one that gains most for each of its atoms is named, though another may be more stable. All four functionals put every checked deposition from a halide, a carbonyl or RuO4 too far uphill, by about half of its enthalpy's mean size, so a lack of growth, or etching, may be false even where they agree.", "doubt": "Any metal from the precursor by itself grows at this compound face's rates, though it would soon cover the face, so such growth may be false. The precursor's carbon has no sink in the model's main runs, so any that stays shuts the face, and limits the growth by assumption. A lack of deposition by the precursor alone, or a window's upper end, is therefore no sign that it's stable. In the other limit, if its carbon can also become graphite with no barrier, which may be too easy, the precursor alone first goes on depositing at 175 °C in rev-vdW-DF2. Only bare C atoms and chains become graphite, so any other fragments can jam the face, and delay that by over 100 K. ", "rev-vdW-DF2": {"outcomes": {"50 to 250 °C": "no growth of TiSi2, with solid Si3N4 favoured", "275 to 350 °C": "no growth of TiSi2, with solid Si3N4 favoured; the precursor by itself deposits more if its residues can form TiC", "375 to 400 °C": "self-limited growth, with solid Si3N4 favoured; the precursor by itself deposits more if its residues can form TiC", "425 to 525 °C": "self-limited growth, with solid SiC favoured; the precursor by itself deposits more if its residues can form TiC", "550 to 650 °C": "no growth of TiSi2, with solid SiC favoured; the precursor by itself deposits more if its residues can form TiC"}, "°C": [100, 150, 200, 250, 300, 350, 400], "Ti in a cycle": [0, 0, 0, 0.0077, 0.041, 0.1, 0.22], "Si in a cycle": [0, 0, 0, 0.015, 0.082, 0.2, 0.44], "Ti from the precursor alone, with no sink for its carbon": [0, 0.03, 0.018, 0.011, 0.006, 0.0079, 0.0077], "the same if its residues can form solids": [0, 0.03, 0.015, 0.06, 0.38, 4.2, 14], "Ti from the precursor alone, if its residues can form solids, and its carbon graphite, with no barrier": [0, 0.057, 0.075, 0.14, 0.98, 10, 40], "still_changing_in_the_last_cycle": "275 to 350 and 425 to 650 °C", "earlier_cycles_that_did_grow_where_the_last_doesn't,_if_ten_or_more": {"300 °C": 10, "325 °C": 23, "350 °C": 34}, "C left in broken ligands by its first dose": [8.8, 7.8, 6.6, 4.4, 2.3, 2.3, 2.3], "at_350_°C_where_the_cycles_give_no_growth": {"left_on_each_nm2": {"Si*": 15, "C*": 2.7, "N*": 1.3}, "most_limiting_step": "Ti(N(CH3)2)2Cl2* → Ti(N(CH3)2)2Cl* + Cl*, in the dose and purge of Ti(N(CH3)2)2Cl2. Its barrier on the bare face is 0.13 eV. Made ten times faster both ways, it raises the growth a few cycles later from 0.1 to 0.35, the most of 16 tried that pile up no residue. Over the last 20 of 200 more cycles the mean growth is 0.27 with that haste, and 0.093 without."}}, "r²SCAN+rVV10": {"outcomes": {"50 to 300 °C": "no growth of TiSi2, with solid Si3N4 favoured", "325 to 375 °C": "no growth of TiSi2, with solid Si3N4 favoured; the precursor by itself deposits more if its residues can form TiC", "400 to 450 °C": "self-limited growth, with solid Si3N4 favoured; the precursor by itself deposits more if its residues can form TiC", "475 to 600 °C": "self-limited growth, with solid SiC favoured; the precursor by itself deposits more if its residues can form TiC", "625 to 650 °C": "no growth of TiSi2, with solid SiC favoured; the precursor by itself deposits more if its residues can form TiC"}, "°C": [100, 150, 200, 250, 300, 350, 400], "Ti in a cycle": [0, 0.0054, 0, 0, 0.013, 0.072, 0.24], "Si in a cycle": [0, 0.011, 0.0063, 0.0055, 0.026, 0.14, 0.48], "Ti from the precursor alone, with no sink for its carbon": [0, 0, 0.025, 0, 0, 0, 0.0097], "the same if its residues can form solids": [0, 0, 0.025, 0.043, 0.12, 0.56, 4.9], "Ti from the precursor alone, if its residues can form solids, and its carbon graphite, with no barrier": [0, 0, 0.074, 0, 0.36, 2.1, 12], "still_changing_in_the_last_cycle": "50, 175, 225, 375 to 400 and 475 to 650 °C", "earlier_cycles_that_did_grow_where_the_last_doesn't,_if_ten_or_more": {"350 °C": 15, "375 °C": 73}, "C left in broken ligands by its first dose": [5.7, 9.2, 8.6, 5.2, 2.6, 2.3, 2.3], "at_375_°C_where_the_cycles_give_no_growth": {"left_on_each_nm2": {"Si*": 15, "C*": 3.0, "N*": 1.5}, "most_limiting_step": "N(CH3)2* → CH3NCH2* + H*, in the dose and purge of Ti(N(CH3)2)2Cl2. Its barrier on the bare face is 1.45 eV. Made ten times faster both ways, it raises the growth a few cycles later from 0.13 to 0.32, the most of 16 tried that pile up no residue. Over the last 20 of 200 more cycles the mean growth is 0.17 with that haste, and 0.099 without."}}, "optB88-vdW": {"outcomes": {"50 to 250 °C": "no growth of TiSi2, with solid Si3N4 favoured", "275 to 375 °C": "no growth of TiSi2, with solid Si3N4 favoured; the precursor by itself deposits more if its residues can form TiC", "400 to 450 °C": "self-limited growth, with solid Si3N4 favoured; the precursor by itself deposits more if its residues can form TiC", "475 to 600 °C": "self-limited growth, with solid SiC favoured; the precursor by itself deposits more if its residues can form TiC", "625 to 650 °C": "no growth of TiSi2, with solid SiC favoured; the precursor by itself deposits more if its residues can form TiC"}, "°C": [100, 150, 200, 250, 300, 350, 400], "Ti in a cycle": [0, 0, 0, 0.0084, 0.058, 0.19], "Si in a cycle": [0, 0, 0, 0.017, 0.12, 0.25, 0.38], "Ti from the precursor alone, with no sink for its carbon": [0, 0.02, 0.015, 0, 0.023, 0.02, 0.011], "the same if its residues can form solids": [0, 0.024, 0.022, 0.051, 0.93, 4.8, 22], "Ti from the precursor alone, if its residues can form solids, and its carbon graphite, with no barrier": [0, 0.027, 0.014, 0.15, 2.1, 12, 57], "still_changing_in_the_last_cycle": "125, 275 to 400 and 450 to 650 °C", "earlier_cycles_that_did_grow_where_the_last_doesn't,_if_ten_or_more": {"300 °C": 11, "325 °C": 48, "350 °C": 75, "375 °C": 95}, "C left in broken ligands by its first dose": [6.9, 7.3, 5.6, 5.2, 2.4, 2.3, 2.3], "at_375_°C_where_the_cycles_give_no_growth": {"left_on_each_nm2": {"Si*": 15, "C*": 2.7, "N*": 1.3}, "most_limiting_step": "Ti(N(CH3)2)2Cl2* → Ti(N(CH3)2)2Cl* + Cl*, in the dose and purge of Ti(N(CH3)2)2Cl2. Its barrier on the bare face is 0.13 eV. Made ten times faster both ways, it raises the growth a few cycles later from 0.15 to 0.65, the most of 14 tried that pile up no residue. Over the last 20 of 200 more cycles the mean growth is 0.43 with that haste, and 0.12 without."}}, "RPBE": {"outcomes": {"50 to 650 °C": "no growth of TiSi2"}, "°C": [100, 150, 200, 250, 300, 350, 400], "Ti in a cycle": [0, 0, 0, 0, 0, 0, 0], "Si in a cycle": [0, 0, 0, 0, 0.017, 0, 0], "Ti from the precursor alone, with no sink for its carbon": [0, 0, 0, 0, 0, 0, 0], "Ti from the precursor alone, if its residues can form solids, and its carbon graphite, with no barrier": [0, 0, 0, 0, 0, 0, 0], "still_changing_in_the_last_cycle": "325 °C", "C left in broken ligands by its first dose": [0, 0, 0, 0, 0, 0, 0], "at_400_°C_where_the_cycles_give_no_growth": {"left_on_each_nm2": {"Si*": 9.9}}}, "rev-vdW-DF2, if every adsorbate crowds every other": {"50 °C": "no growth of TiSi2, with solid TiN favoured", "75 to 150 °C": "no growth of TiSi2, with solid Si3N4 favoured", "175 to 200 °C": "no growth of TiSi2, with solid C favoured", "225 to 300 °C": "no growth of TiSi2, with solid Si3N4 favoured", "325 to 500 °C": "no growth of TiSi2", "525 to 650 °C": "no growth of TiSi2; the precursor by itself deposits more if its residues can form TiC"}, "rev-vdW-DF2, if a metal atom can join or leave the film with one halogen, as at a kink": {"50 to 175 °C": "no growth of TiSi2, with solid Si3N4 favoured", "200 to 225 °C": "no growth of TiSi2, with solid SiC favoured", "250 °C": "no growth of TiSi2, with solid Si3N4 favoured", "275 to 350 °C": "no growth of TiSi2, with solid Si3N4 favoured; the precursor by itself deposits more if its residues can form TiC", "375 to 400 °C": "self-limited growth, with solid Si3N4 favoured; the precursor by itself deposits more if its residues can form TiC", "425 to 525 °C": "self-limited growth, with solid SiC favoured; the precursor by itself deposits more if its residues can form TiC", "550 to 650 °C": "no growth of TiSi2, with solid SiC favoured; the precursor by itself deposits more if its residues can form TiC"}}, "one_simulated_cycle": {"about": "Cycle 100 of rev-vdW-DF2's simulation at 400 °C, on each nm². Only the largest amounts are given.", "doses": [{"dose": "Ti(N(CH3)2)2Cl2", "gases_given_off_less_taken_up": {"CH3NCH2(g)": 0.44, "H2(g)": 0.22, "Ti(N(CH3)2)2Cl2(g)": -0.22, "SiCl2(g)": 0.22}, "left_after_its_purge": {"Si*": 14, "C*": 2.8, "N*": 1.1}, "change_in_solids": {"TiSi2(s)": 0.22}}, {"dose": "SiH4", "gases_given_off_less_taken_up": {"H2(g)": 1.3, "SiH4(g)": -0.66}, "left_after_its_purge": {"Si*": 15, "C*": 2.8, "N*": 1.1}, "change_in_solids": {}}]}, "simulated_window_up_to_400_°C": {"rev-vdW-DF2": "none", "r²SCAN+rVV10": "none", "optB88-vdW": "none", "RPBE": "none", "agreement": "No functional has one.", "rev-vdW-DF2, if every adsorbate crowds every other": "none", "rev-vdW-DF2, if a metal atom can join or leave the film with one halogen, as at a kink": "none", "self-limited growth, without the window's other conditions": {"rev-vdW-DF2": "375 to 400 °C", "r²SCAN+rVV10": "400 °C", "optB88-vdW": "400 °C", "RPBE": "none"}}}